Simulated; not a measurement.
{"formula": "AgAuIn4", "space_group": "P4/mmm", "property": "orbital make-up of the electronic states", "method": {"name": "r²SCAN, with Löwdin's projections of the states", "program": "our DFT code", "known_error": "In our tests on 61 crystals, our DFT code and VASP agreed within 0.05 eV on a centre and 1 point on a share nine times in ten, but another choice of orbitals often changes a share by 10 to 60% of itself, and typically moves a centre by 0.1 eV, or by 0.3 for an early metal's d and 0.7 for a metal's p."}, "notes": ["Our DFT code projects the states on free atoms' orbitals, made orthogonal by Löwdin's method, and our own script averages over energy, so counts and shares are approximate.", "A shell's centre is the mean energy of the middle 80% of its filled states, over all its element's atoms, and its marks are the means around their 10% and 90% points. Its count includes its share of the bonds, so a formally empty shell has one too.", "Energies are from the Fermi level, and states are counted down to −12 eV, or −17 for In 5s and In 5p. A shell may have gaps between its marks, so its centre is a mean and needn't be a level. Weight in a distant band can pull a mark far out, and the centre too.", "Densities of states are of both spins, and are converged to about 5%, except beside narrow peaks and in dips. Those at the Fermi level are averaged over about 0.1 eV, so beside a steep edge they take in its tail.", "The rest of the states lies in shells that aren't named, such as most elements' outer s, or in no orbital, as between the atoms. Most metals' empty p shells aren't projected on, so their neighbours' counts and shares take in part of that weight.", "These states are calculated without spin–orbit coupling, which would split Au 5d and In 5p."], "structure": {"cell": {"a": 4.67, "c": 6.569}, "sites": [["Ag", "1a", 0, 0, 0], ["Au", "1d", 0.5, 0.5, 0.5], ["In", "4i", 0, 0.5, 0.2506]], "relaxed_in": "r²SCAN", "starting_structure": "a calculated one from the Alexandria database"}, "values": {"filled_shells": {"Ag 4d": {"electrons_per_atom": 9.7, "centre_eV": -5.61, "lower_mark_eV": -6.4, "upper_mark_eV": -4.8}, "Au 5d": {"electrons_per_atom": 9.5, "centre_eV": -5.32, "lower_mark_eV": -6.3, "upper_mark_eV": -4.2}, "In 5s": {"electrons_per_atom": 1.2, "centre_eV": -5.46, "lower_mark_eV": -8.5, "upper_mark_eV": -1.3}, "In 5p": {"electrons_per_atom": 2.0, "centre_eV": -3.39, "lower_mark_eV": -7.4, "upper_mark_eV": -0.6}}, "states_at_the_fermi_level_per_eV_per_atom": 0.32, "mean_states_per_eV_per_atom_in_ranges_from_the_fermi_level": {"−1.5 to 0 eV": 0.37, "−0.3 to 0 eV": 0.33, "0 to 0.3 eV": 0.34, "0 to 1.5 eV": 0.32}, "shares_at_the_fermi_level_percent": {"In 5p": 67, "In 5s": 19, "Au 5d": 4, "Ag 4d": 2, "the rest": 8}, "states_at_the_fermi_level_per_eV_per_atom_of_its_element": {"Ag 4d": 0.045, "Au 5d": 0.075, "In 5s": 0.093, "In 5p": 0.32}}, "ground_state": {"method": "r²SCAN", "program": "our DFT code", "energy_above_hull_meV_per_atom": 4, "magnetic_order": "none"}, "notes_on_the_results": {"notes": ["Within 1.5 eV of the Fermi level the density of states, per eV and atom and averaged over about 0.1 eV, is highest (0.42) at the lower end of that range. Within 1.5 eV of the Fermi level it is lowest (0.28) at +1.45 eV."]}, "run_times": {"this_property": ["Our DFT code, r²SCAN single point with density of states (6 atoms, 384 k-points, 1,960-point k-mesh for the density of states): 35 s on 4 vCPUs (AMD EPYC)."]}}